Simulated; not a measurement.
{"formula": "CrMnRh2", "space_group": "P4/mmm", "property": "plasma frequency and Fermi velocity", "method": {"name": "r²SCAN", "program": "The DFT code and BoltzTraP2 26.3.1", "known_error": "In our tests on 28 metals, its plasma frequencies missed the measured ones by 13% in the median and were mostly too high, most of all in the magnets Fe and FeSn, at 1.7 and 2.6 times the measured."}, "notes": ["BoltzTraP2 interpolated the bands from 336 irreducible k-points. The sums over the Fermi surface are at 300 K, without spin–orbit coupling. The plasma frequency is Drude's, unscreened. All electrons are taken to have one mean free path λ, which isn't calculated. Correlations that make electrons heavier are left out.", "These are the figures of the magnetic order that is given, and can change much with that order.", "The remaining notes are on the crystal's structure and ground state.", "r²SCAN can give a metal moments that are too large, or that the real one lacks, and can choose the wrong order."], "values": {"plasma_frequency_eV": 5.55, "rms_fermi_velocity_1e5_m_per_s": 3.84, "resistivity_times_mean_free_path_1e-16_ohm_m2": 6.75, "lowest_plasma_frequency_eV": 5.51, "highest_plasma_frequency_eV": 5.58, "resistivity_times_mean_free_path_along_best_axis_1e-16_ohm_m2": 6.62, "resistivity_times_mean_free_path_along_worst_axis_1e-16_ohm_m2": 7.01, "spin_polarisation_of_current_percent": 1}, "structure": {"cell": {"a": 3.871, "c": 3.636}, "sites": [["Cr", "1a", 0, 0, 0], ["Mn", "1c", 0.5, 0.5, 0], ["Rh", "2e", 0, 0.5, 0.5]], "relaxed_in": "r²SCAN", "starting_structure": "a calculated one from the Alexandria database"}, "ground_state": {"method": "r²SCAN", "program": "dft", "energy_above_hull_meV_per_atom": 0, "magnetic_order": "ferrimagnetic"}, "notes_on_the_results": {"notes": ["The plasma frequency is 5.58 eV in the ab plane and 5.51 along c, with a root mean square of 5.55.", "The resistivity times λ is 6.62 × 10⁻¹⁶ Ω m² in the ab plane and 7.01 along c, with a harmonic mean of 6.75.", "The mean plasma frequency is 3.94 eV for the majority spin and 3.91 eV for the minority spin, which add in squares. In these sums the two spins have 0.51 and 0.58 states per eV and atom, with root-mean-square velocities of 4.00 and 3.70 × 10⁵ m/s. With one relaxation time, the current's spin polarisation is 1%, in favour of the majority spin."]}, "run_times": {"this_property": ["r²SCAN single point with band energies (4 atoms, 3,744 k-points, bands at 135 k-points, spin-polarised): 29 s on 4 vCPUs (AMD EPYC).", "r²SCAN single point with band energies, 2 runs (4 atoms, 3,744 k-points, spin-polarised): 12 s (bands at 320 k-points) and 13 s (bands at 336 k-points) on 16 vCPUs (AMD EPYC).", "BoltzTraP2, band interpolation and Boltzmann transport, 2 runs (4 atoms): 14 s (12 bands, 135 irreducible k-points) and 16 s (13 bands, 336 irreducible k-points) on 4 vCPUs (AMD EPYC).", "Together these used 11 vCPU-minutes."]}}